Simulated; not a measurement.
{"formula": "Bi2CdCoO6", "space_group": "P1", "property": "effective masses", "method": {"name": "r²SCAN+U without spin–orbit coupling or phonons, as the bare bands' conductivity masses, averaged over each edge's carriers at 300 K", "program": "The DFT code and BoltzTraP2 26.3.1"}, "notes": ["A carrier's mass is the harmonic mean over directions.", "The distance to the next band is the least at one k-point, among the states within 0.1 eV of the edge.", "Spin–orbit coupling on its heavy atoms can change the masses markedly.", "The moments are held in their order, which a real crystal may have lost at 300 K. Another order, even of nearly the same energy, can halve or double a heavy mass.", "These masses can depend strongly on the U, and with the same U two codes differed by a quarter in one of our tests. Real carriers in such a crystal may hop as small polarons, which are left out.", "The remaining notes are on the crystal's structure and ground state.", "In our tests on oxides, the gap in r²SCAN with a U missed measured ones by 0.5 eV on average, and was about as often too wide as too narrow.", "r²SCAN+U can choose the wrong magnetic order, or give one to a crystal that really has none.", "With a U, an order of the d orbitals can distort a crystal far more than it really does."], "caution": "Some of these results are doubtful; see the notes after them.", "structure": {"cell": {"a": 5.564, "b": 5.579, "c": 6.004, "alpha": 117.53, "beta": 90.1, "gamma": 119.83}, "sites": [["Bi", "1a", 0, 0, 0], ["Bi", "1a", 0.484, 0.967, 0.4501], ["Cd", "1a", 0.2706, 0.5407, 0.8115], ["Co", "1a", 0.7867, 0.5786, 0.3713], ["O", "1a", 0.083, 0.5035, 0.1823], ["O", "1a", 0.194, 0.0518, 0.644], ["O", "1a", 0.4275, 0.0958, 0.1759], ["O", "1a", 0.5955, 0.785, 0.644], ["O", "1a", 0.675, 0.7549, 0.1796], ["O", "1a", 0.8554, 0.4504, 0.6442]], "relaxed_in": "r²SCAN+U (U = 2.3 eV on Co)", "starting_structure": "a calculated one from the Alexandria database"}, "values": {"electron_mass_mₑ": 0.89, "electron_masses_by_direction_mₑ": {"at 25° from [011]": 0.79, "at 4° from a": 0.83, "at 17° from [01−1]": 1.1}, "electron_density_of_states_mass_mₑ": 0.86, "effective_density_of_conduction_states_at_300_K_per_cm3": 2e+19, "distance_to_the_next_conduction_band_of_its_spin_eV": 0.39, "hole_mass_mₑ": 3.8, "hole_masses_by_direction_mₑ": {"at 24° from [111]": 2.5, "at 21° from b": 3.8, "at 17° from [10−1]": 7.8}, "hole_density_of_states_mass_mₑ": 5.1, "effective_density_of_valence_states_at_300_K_per_cm3": 2.9e+20, "distance_to_the_next_valence_band_of_its_spin_eV": 0.04}, "ground_state": {"method": "r²SCAN+U", "program": "dft", "energy_above_hull_meV_per_atom": 65, "magnetic_order": "antiferromagnetic"}, "notes_on_the_results": {"notes": ["The magnetic cell is twice as large as the crystal's primitive cell. That folds the bands, so the next band can be the same one, brought from another wavevector.", "The remaining notes are on the crystal's structure and ground state.", "The crystal's structure is within 0.1 Å of space group R3.", "The crystal's relaxation began in space group R3 with 10 atoms in the primitive cell, and didn't keep that symmetry."], "on_the_method": {"known_error": "We have no test on magnets or on bands as narrow as its holes', whose masses depend strongly on the functional and the U, and whose real carriers often hop as small polarons."}}, "run_times": {"this_property": ["r²SCAN+U single point with band energies, 6 runs (20 atoms, 144 k-points, spin-polarised): from 61 s (bands at 1 k-point) to 4.1 min (bands at 320 k-points) on 16 vCPUs (Intel Xeon), summing to 17 min.", "BoltzTraP2, band interpolation and Boltzmann transport (20 atoms, 10 bands, 596 irreducible k-points): 10 s on 4 vCPUs (AMD EPYC).", "Together these used 4.6 vCPU-hours."]}}